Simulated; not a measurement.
{"conductor": "Os (hcp)", "space_group": "P6_3/mmc (194)", "shape": "a free-standing (0001) film", "atoms_in_the_bare_cut's_repeat": "Os2", "nominal_thickness_nm_at_r²SCAN's_lattice": 0.43, "series": ["The (0001) films of Os (hcp)"], "about": "The ballistic conductance counts the channels that are open along the current, with the atoms at rest. It's the most that this perfect periodic structure could pass, with ideal contacts, and isn't a resistivity: a real line conducts far less once it's longer than a mean free path, and roughness can scatter its surface's states most.", "method": "Plane-wave PAW DFT in VASP, in r²SCAN, PBEsol, RPBE and PBEsol+SOC, at 450 eV, with the datasets Os, about 15 Å of vacuum and no dipole correction. The structure is r²SCAN's, and in PBEsol and RPBE it's scaled evenly to that method's own bulk volume, without being relaxed again. PBEsol+SOC adds spin–orbit coupling to PBEsol's converged potential, without further self-consistency. The self-consistent run, which gives the work function, has a Gaussian smearing of 0.06 eV, and k-points that span 60 Å or more. In its fixed potential we took the bands and their slopes at 1122 k-points in r²SCAN, on a mesh that is 4 times as fine near the Fermi level. Our own script then continued each level linearly across its cell of that mesh, found the chemical potential at 300 K, and averaged the number of open channels over the electrons' energies. The bulk's values are calculated likewise, along the same direction. The nominal thickness is that of a layer that holds the conductor's atoms at the bulk's mean volume for an atom. The excess energy is at 0 K, over as much of the bulk crystal as its atoms make. 1 fΩ m² is 10⁻¹⁵ Ω m², and one quantum is 77.5 µS.", "structure_found_by": "It's a flat cut through the crystal. It keeps r²SCAN's bulk lattice along its plane, in the shortest repeat. PBEsol relaxed all its atoms, both as cut and from a shaken start with no symmetry. The shaken one ended no lower, to within 3 meV, so r²SCAN then relaxed the other. Longer repeats and other packings weren't searched, so it needn't be the lowest form, and a real film might reconstruct or break up. r²SCAN's relaxation has 0.1 eV of smearing, and k-points that span 40 Å or more. With those it also tried a start with parallel moments and one with mixed signs. No moment of 0.1 μB stayed that lowers the cell by 3 meV, so the final runs start with no spin.", "tests": "Our sums gave free electrons' exact conductance within 1% in one, two and three dimensions, but they can miscount at a node or a small gap, usually upwards, unless the mesh there is very fine. Several metals' bulk conductances are within about 1% of those that a second code, our DFT code, gave by another method, and CoSi's and CuAl2's within 3%. A finer mesh moved most tested bulks' by at most about 1%. In seven films, of Cu, Ru, Mo, NiAl, MoP, CoSi and NbAs, a cutoff of 600 eV, 5 Å more vacuum, denser k-points or a finer mesh for the bands moved r²SCAN's conductance by at most 1.1%, its excess energy by 0.4% and its work function by 0.03 eV (0.7%). ", "lab_check": "The conductance hasn't been checked against measurements. The work functions missed our check, on 24 clean faces of ten elements, in films of 1.5 nm or more, against Derry, Kern and Worth's recommended values (as arXiv:1902.07811 quotes them). On average r²SCAN's were 0.28 eV (5.9%) off, PBEsol's 0.20 eV (4.2%) and RPBE's 0.41 eV (8.7%), mostly too low, where our mark was 5%. Their changes between faces were 38 to 43% off, against a mark of 35%, though about 89% had the right sign.", "results": {"r²SCAN": {"ballistic_conductance_along": {"[11-20]": {"in_quanta_of_2e2_over_h_per_nm_of_width": 9.46, "per_area_of_the_cross_section_per_fOhm_m2": 1.7, "the_bulk's_per_fOhm_m2": 1.17, "over_the_bulk's": 1.45, "quanta_with_the_chemical_potential_shifted_by_eV": {"-0.2": 7.89, "-0.1": 8.26, "+0.1": 9.96, "+0.2": 10.4}, "conductivity_over_the_bulk's_if_all_states_had_one_lifetime": 1.08}, "[1-100]": {"in_quanta_of_2e2_over_h_per_nm_of_width": 9.29, "per_area_of_the_cross_section_per_fOhm_m2": 1.67, "the_bulk's_per_fOhm_m2": 1.12, "over_the_bulk's": 1.48, "quanta_with_the_chemical_potential_shifted_by_eV": {"-0.2": 7.74, "-0.1": 8.07, "+0.1": 9.84, "+0.2": 10.3}, "conductivity_over_the_bulk's_if_all_states_had_one_lifetime": 1.08}}, "density_of_states_at_the_chemical_potential_per_eV_and_atom_of_the_conductor": 1.04, "the_bulk's_density_of_states": 0.577, "work_function_eV": 5.09, "excess_energy_eV_per_atom": 1.222, "excess_energy_per_nominal_surface_J_m2": 3.01}, "PBEsol": {"lengths_scaled_by": 0.9967, "ballistic_conductance_along": {"[11-20]": {"in_quanta_of_2e2_over_h_per_nm_of_width": 9.5, "per_area_of_the_cross_section_per_fOhm_m2": 1.71, "the_bulk's_per_fOhm_m2": 1.19, "over_the_bulk's": 1.44, "quanta_with_the_chemical_potential_shifted_by_eV": {"-0.2": 7.95, "-0.1": 8.2, "+0.1": 10.0, "+0.2": 10.6}, "conductivity_over_the_bulk's_if_all_states_had_one_lifetime": 1.07}, "[1-100]": {"in_quanta_of_2e2_over_h_per_nm_of_width": 9.31, "per_area_of_the_cross_section_per_fOhm_m2": 1.68, "the_bulk's_per_fOhm_m2": 1.14, "over_the_bulk's": 1.48, "quanta_with_the_chemical_potential_shifted_by_eV": {"-0.2": 7.78, "-0.1": 8.0, "+0.1": 9.91, "+0.2": 10.5}, "conductivity_over_the_bulk's_if_all_states_had_one_lifetime": 1.07}}, "density_of_states_at_the_chemical_potential_per_eV_and_atom_of_the_conductor": 1.09, "the_bulk's_density_of_states": 0.59, "work_function_eV": 5.16, "excess_energy_eV_per_atom": 1.292, "excess_energy_per_nominal_surface_J_m2": 3.2}, "RPBE": {"lengths_scaled_by": 1.0085, "ballistic_conductance_along": {"[11-20]": {"in_quanta_of_2e2_over_h_per_nm_of_width": 9.29, "per_area_of_the_cross_section_per_fOhm_m2": 1.65, "the_bulk's_per_fOhm_m2": 1.17, "over_the_bulk's": 1.41, "quanta_with_the_chemical_potential_shifted_by_eV": {"-0.2": 7.8, "-0.1": 8.09, "+0.1": 10.0, "+0.2": 10.8}, "conductivity_over_the_bulk's_if_all_states_had_one_lifetime": 1.05}, "[1-100]": {"in_quanta_of_2e2_over_h_per_nm_of_width": 9.12, "per_area_of_the_cross_section_per_fOhm_m2": 1.62, "the_bulk's_per_fOhm_m2": 1.12, "over_the_bulk's": 1.45, "quanta_with_the_chemical_potential_shifted_by_eV": {"-0.2": 7.63, "-0.1": 7.9, "+0.1": 9.86, "+0.2": 10.7}, "conductivity_over_the_bulk's_if_all_states_had_one_lifetime": 1.05}}, "density_of_states_at_the_chemical_potential_per_eV_and_atom_of_the_conductor": 1.1, "the_bulk's_density_of_states": 0.629, "work_function_eV": 4.9, "excess_energy_eV_per_atom": 1.075, "excess_energy_per_nominal_surface_J_m2": 2.6}, "PBEsol+SOC": {"lengths_scaled_by": 0.9967, "ballistic_conductance_along": {"[11-20]": {"in_quanta_of_2e2_over_h_per_nm_of_width": 8.58, "per_area_of_the_cross_section_per_fOhm_m2": 1.54, "the_bulk's_per_fOhm_m2": 1.13, "over_the_bulk's": 1.37, "quanta_with_the_chemical_potential_shifted_by_eV": {"-0.2": 7.65, "-0.1": 8.16, "+0.1": 9.8, "+0.2": 10.5}, "conductivity_over_the_bulk's_if_all_states_had_one_lifetime": 1.06}, "[1-100]": {"in_quanta_of_2e2_over_h_per_nm_of_width": 8.46, "per_area_of_the_cross_section_per_fOhm_m2": 1.52, "the_bulk's_per_fOhm_m2": 1.09, "over_the_bulk's": 1.39, "quanta_with_the_chemical_potential_shifted_by_eV": {"-0.2": 7.49, "-0.1": 8.0, "+0.1": 9.66, "+0.2": 10.5}, "conductivity_over_the_bulk's_if_all_states_had_one_lifetime": 1.06}}, "density_of_states_at_the_chemical_potential_per_eV_and_atom_of_the_conductor": 1.04, "the_bulk's_density_of_states": 0.603}}, "agreement_on_the_conductance_per_area": {"[11-20]": {"range_across_methods_as_percent_of_their_mean": 10, "it_is": "above the bulk's in every method"}, "[1-100]": {"range_across_methods_as_percent_of_their_mean": 9, "it_is": "above the bulk's in every method"}}, "inside_the_film": {"about": "In r²SCAN. The shares of the conductance along [11-20] weigh each state by its projections on the atoms' spheres, which favour d orbitals.", "layers": 2, "spacings_of_the_top_layers_in_the_bulk_and_here_A": [[2.16, 2.008]], "percent_of_the_conductance_by_layer_from_the_top": [["Os", 50.0], ["Os", 50.0]]}, "structure_in_r²SCAN": {"repeat_A": [[2.7405, 0.0, 0.0], [1.3703, 2.3734, 0.0]], "currents'_directions": {"[11-20]": [1.0, 0.0, 0.0], "[1-100]": [0.0, -1.0, 0.0]}, "atoms_A": [["Os", 2.741, 1.582, 7.596], ["Os", 1.37, 0.791, 9.604]]}, "run_times": ["r²SCAN relaxation of a bulk crystal, in VASP, 2 runs (2 atoms): 18 to 80 s each on 16 vCPUs (AMD EPYC, Intel Xeon).", "r²SCAN bands of a bulk crystal, in VASP (2 atoms): 145 s on 16 vCPUs (AMD EPYC).", "PBEsol relaxation of a bulk crystal, in VASP, 2 runs (2 atoms): 9 to 31 s each on 16 vCPUs (AMD EPYC, Intel Xeon).", "PBEsol bands of a bulk crystal, in VASP (2 atoms): 44 s on 16 vCPUs (Intel Xeon).", "RPBE relaxation of a bulk crystal, in VASP, 2 runs (2 atoms): 13 to 30 s each on 16 vCPUs (AMD EPYC, Intel Xeon).", "RPBE bands of a bulk crystal, in VASP (2 atoms): 77 s on 16 vCPUs (AMD EPYC).", "PBEsol bands with spin–orbit coupling of a bulk crystal, in VASP (2 atoms): 180 s on 16 vCPUs (Intel Xeon).", "PBEsol relaxation of a film, in VASP, 2 runs (2 atoms): 19 to 42 s each on 16 vCPUs (AMD EPYC, Intel Xeon).", "r²SCAN relaxation of a film, in VASP (2 atoms): 49 s on 16 vCPUs (AMD EPYC).", "r²SCAN single point of a film, in VASP, 2 runs (2 atoms): 75 to 100 s each on 16 vCPUs (Intel Xeon).", "r²SCAN bands of a film, in VASP (2 atoms): 649 s on 16 vCPUs (Intel Xeon).", "r²SCAN single point of a bulk crystal, in VASP (2 atoms): 44 s on 16 vCPUs (Intel Xeon).", "PBEsol bands of a film, in VASP (2 atoms): 107 s on 16 vCPUs (AMD EPYC).", "PBEsol single point of a bulk crystal, in VASP (2 atoms): 14 s on 16 vCPUs (Intel Xeon).", "RPBE bands of a film, in VASP (2 atoms): 212 s on 16 vCPUs (AMD EPYC).", "RPBE single point of a bulk crystal, in VASP (2 atoms): 15 s on 16 vCPUs (AMD EPYC).", "PBEsol bands with spin–orbit coupling of a film, in VASP (2 atoms): 697 s on 16 vCPUs (AMD EPYC)."]}